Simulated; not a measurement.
{"formula": "Zr4GaN2", "space_group": "Cmcm", "property": "plasma frequency and Fermi velocity", "method": {"name": "r²SCAN", "program": "The DFT code and BoltzTraP2 26.3.1", "known_error": "In our tests on 28 metals, its plasma frequencies missed the measured ones by 13% in the median and were mostly too high, most of all in the magnets Fe and FeSn, at 1.7 and 2.6 times the measured."}, "notes": ["BoltzTraP2 interpolated the bands from 430 irreducible k-points. The sums over the Fermi surface are at 300 K, without spin–orbit coupling. The plasma frequency is Drude's, unscreened. All electrons are taken to have one mean free path λ, which isn't calculated. Correlations that make electrons heavier are left out."], "structure": {"cell": {"a": 3.389, "b": 11.165, "c": 11.583}, "sites": [["Zr", "4a", 0, 0, 0], ["Zr", "4c", 0, 0.4218, 0.25], ["Zr", "8f", 0, 0.2618, 0.6054], ["Ga", "4c", 0, 0.11, 0.25], ["N", "8f", 0, 0.3671, 0.062]], "relaxed_in": "r²SCAN", "starting_structure": "a calculated one from the Alexandria database"}, "values": {"plasma_frequency_eV": 3.24, "rms_fermi_velocity_1e5_m_per_s": 4.38, "resistivity_times_mean_free_path_1e-16_ohm_m2": 21.6, "lowest_plasma_frequency_eV": 2.26, "highest_plasma_frequency_eV": 4.59, "resistivity_times_mean_free_path_along_best_axis_1e-16_ohm_m2": 11.3, "resistivity_times_mean_free_path_along_worst_axis_1e-16_ohm_m2": 40.6}, "ground_state": {"method": "r²SCAN", "program": "dft", "energy_above_hull_meV_per_atom": 35, "magnetic_order": "none"}, "notes_on_the_results": {"notes": ["The plasma frequency is 4.59 eV along a, 2.32 along c and 2.26 along b, with a root mean square of 3.24.", "The resistivity times λ is 11.3 × 10⁻¹⁶ Ω m² along a, 38.3 along b and 40.6 along c, with a harmonic mean of 21.6."]}, "run_times": {"this_property": ["r²SCAN single point with band energies, 5 runs (14 atoms, 192 k-points): from 8 s (bands at 68 k-points) to 19 s (bands at 320 k-points) on 16 vCPUs (AMD EPYC), summing to 75 s.", "BoltzTraP2, band interpolation and Boltzmann transport, 3 runs (14 atoms, 8 bands): from 3 s (68 irreducible k-points) to 3 s (430 irreducible k-points) on 4 vCPUs (Intel Xeon), summing to 9 s.", "Together these used 21 vCPU-minutes."]}}